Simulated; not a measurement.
{"formula": "MgRhCuAu", "space_group": "Pmmm", "property": "surface energy and work function", "of": {"face": "(0 1 0)", "terminations": ["MgAu, with RhCu at 1.98 Å beneath it as cut", "RhCu, with MgAu at 1.98 Å beneath it as cut"]}, "method": {"name": "r²SCAN on a slab", "program": "dft", "known_error": "In our r²SCAN tests, work functions were 0.2 eV too low on average and up to 0.7 (37 faces of 16 crystals), and five elements' mean surface energies within 21% of measurement; compounds' are untested."}, "notes": ["The surface stress is rough: in our test on one face of a metal, it went from 0.8 to 1.9 N/m with the mesh and the thickness.", "The cut breaks 13.6 Cu–Au (2.68 Å), 13.6 Mg–Cu (2.84 Å), 13.6 Mg–Rh (2.68 Å) and 13.6 Rh–Au (2.84 Å) bonds per nm², for the two new faces together.", "The slab's two sides differ, so its energy and stress are their means, and any pair of numbers is in the order of the terminations.", "The slab is bare and stoichiometric. A learned potential (PET-OMat) chose its cut and starting positions, from which r²SCAN relaxed it, with its middle held. A reconstruction may have been missed, and no other thickness was tried.", "The values leave out spin–orbit coupling."], "values": {"mean_surface_energy_J_per_m2": 1.71, "work_function_eV": [3.99, 4.8], "mean_tensile_surface_stress_averaged_over_directions_N_per_m": 1.6, "outer_atoms_move_out_from_slab_middle_A": [{"Mg": 0.05, "Au": -0.1}, {"Rh": -0.04, "Cu": -0.03}]}, "structure": {"cell": {"a": 3.619, "b": 3.957, "c": 4.072}, "sites": [["Mg", "1a", 0, 0, 0], ["Rh", "1f", 0.5, 0.5, 0], ["Cu", "1g", 0, 0.5, 0.5], ["Au", "1d", 0.5, 0, 0.5]], "relaxed_in": "r²SCAN", "starting_structure": "a calculated one from the Alexandria database", "slab": {"atoms": 16, "thickness_A": 15.8, "surface_cell": {"a": 3.62, "b": 4.07, "gamma": 90.0}}}, "ground_state": {"method": "r²SCAN", "program": "dft", "energy_above_hull_meV_per_atom": 15, "magnetic_order": "none"}, "run_times": {"this_property": ["The learned potential PET-OMat, first guess at the structure, which DFT may not use (4 atoms): 10 s on 4 vCPUs (AMD EPYC).", "The learned potential PET-OMat, screening and relaxations of candidate slabs, 3 runs (at most 112 atoms): from 25 s (1 face) to 75 s (12 faces) on 16 vCPUs, summing to 2.1 min.", "r²SCAN relaxation in a fixed cell, 3 runs (cell with vacuum, 4 steps): from 20 s (16 atoms, 90 k-points) to 43 s (28 atoms, 49 k-points) on 16 vCPUs (AMD EPYC), summing to 86 s.", "r²SCAN single point, 3 runs (cell with vacuum): from 29 s (16 atoms, 210 k-points) to 80 s (28 atoms, 110 k-points) on 16 vCPUs (AMD EPYC), summing to 2.4 min.", "r²SCAN single point, 3 runs (4 atoms): from 22 s (3,360 k-points) to 58 s (3,300 k-points) on 4 vCPUs (AMD EPYC), summing to 1.7 min.", "Together these used 1.7 vCPU-hours.", "These runs were for 3 cuts of its faces together."]}}